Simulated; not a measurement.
{"formula": "CsB3H8", "space_group": "Cmcm", "property": "Seebeck coefficient against doping and temperature", "of": {"carriers": "electrons"}, "method": {"name": "Boltzmann equation at a constant relaxation time, on r²SCAN's bands with spin–orbit coupling", "program": "The DFT code and BoltzTraP2 26.3.1", "known_error": "In our only tests with gaps over 1 eV in r²SCAN, on three oxides and TiCoSb, whose gaps reach 2.2 eV, it fell short of all 14 measured coefficients, typically by a third. Our checks add no k-points between the lines that a note describes, so a value can occasionally be off by several times what they show, above all where many bands cross near an edge, as in a supercell."}, "notes": ["Each mass is that of one parabolic band with as many electrons and the same conductivity or Seebeck coefficient.", "The values without an axis are for grains of all orientations side by side.", "While one sign of carrier conducts, the coefficient depends on how the relaxation time changes with energy, and not on its length. The second set of values has scattering in proportion to the density of states, which in doped crystals missed measurements by more, nearly always falling short, and sometimes had the wrong sign.", "Doping only moves the Fermi level in the static crystal's bands, which is crude at 10²¹ per cm³. Phonon drag and polarons are left out, and whether the crystal can be so doped or so heated isn't calculated.", "The remaining notes are on the crystal's structure and ground state.", "The crystal's relaxation began in space group Ama2 with 24 atoms in the primitive cell, and ended within 0.03 Å of the higher symmetry of space group Cmcm.", "The gap in r²SCAN is typically 20 to 30% too narrow, by our tests."], "caution": "Some of these results are doubtful; see the notes after them.", "values": {"net_doping_per_cm3": [1e+18, 1e+19, 1e+20, 1e+21], "seebeck_coefficient_microvolt_per_K": {"300 K": [-530, -335, -165, -105], "600 K": [-692, -494, -307, -162], "900 K": [-770, -572, -376, -197]}, "seebeck_coefficient_with_scattering_by_density_of_states_microvolt_per_K": {"300 K": [-464, -268, -90, 11], "600 K": [-572, -375, -184, -51], "900 K": [-657, -459, -265, -112]}, "seebeck_coefficient_by_axis_microvolt_per_K": {"a": {"300 K": [-533, -337, -167, -82], "600 K": [-673, -475, -286, -131], "900 K": [-741, -543, -347, -166]}, "b": {"300 K": [-529, -333, -160, -88], "600 K": [-673, -476, -288, -142], "900 K": [-749, -551, -356, -178]}, "c": {"300 K": [-534, -339, -177, -149], "600 K": [-741, -544, -358, -204], "900 K": [-813, -615, -419, -230]}}, "conductivity_over_relaxation_time_1e18_per_ohm_m_s": {"300 K": [0.024, 0.24, 2.2, 16], "600 K": [0.018, 0.18, 1.7, 14], "900 K": [0.014, 0.14, 1.4, 12]}, "conductivity_over_relaxation_time_by_axis_1e18_per_ohm_m_s": {"a": {"300 K": [0.013, 0.13, 1.2, 8.4], "600 K": [0.009, 0.09, 0.86, 6.3], "900 K": [0.0063, 0.063, 0.62, 5.1]}, "b": {"300 K": [0.043, 0.43, 4.0, 25], "600 K": [0.03, 0.3, 2.8, 21], "900 K": [0.021, 0.21, 2.1, 17]}, "c": {"300 K": [0.016, 0.16, 1.4, 14], "600 K": [0.015, 0.15, 1.4, 15], "900 K": [0.014, 0.14, 1.4, 14]}}, "fermi_level_above_the_conduction_band_bottom_eV": {"300 K": [-0.09, -0.03, 0.05, 0.17], "600 K": [-0.26, -0.14, -0.02, 0.13], "900 K": [-0.47, -0.29, -0.11, 0.09]}, "conductivity_mass_in_electron_masses": {"300 K": [1.2, 1.2, 1.3, 1.8], "600 K": [1.6, 1.6, 1.7, 2.0], "900 K": [2.0, 2.0, 2.0, 2.3]}, "seebeck_mass_in_electron_masses": {"300 K": [1.3, 1.3, 1.5, 3.8], "600 K": [2.3, 2.3, 2.5, 3.4], "900 K": [2.8, 2.8, 2.9, 3.1]}, "highest_power_factor_over_relaxation_time_1e10_W_per_m_K2_s": {"300 K": 17, "600 K": 37, "900 K": 48}, "doping_at_that_power_factor_per_cm3": {"300 K": 1e+21, "600 K": 1e+21, "900 K": 1e+21}, "seebeck_coefficient_at_that_power_factor_microvolt_per_K": {"300 K": -105, "600 K": -162, "900 K": -197}, "gap_of_these_bands_eV": 6.38}, "structure": {"cell": {"a": 7.37, "b": 8.6, "c": 8.83}, "sites": [["Cs", "4c", 0, 0.1777, 0.25], ["B", "4c", 0, 0.6008, 0.25], ["B", "8f", 0, 0.2217, 0.6479], ["H", "8f", 0, 0.3552, 0.5888], ["H", "8g", 0.1366, 0.5244, 0.25], ["H", "16h", 0.1385, 0.1639, 0.6013]], "relaxed_in": "r²SCAN", "starting_structure": "a measured one from the Crystallography Open Database"}, "ground_state": {"method": "r²SCAN", "program": "dft", "energy_above_hull_meV_per_atom": 41, "magnetic_order": "none"}, "notes_on_the_results": {"notes": ["The bands have a gap of 6.38 eV, against a gap of 6.38 eV without spin–orbit coupling.", "Within 0.3 eV of their bottom, the conduction bands have minima at the zone-boundary point k = (0, 1, 0) (one valley), at a point near k = (0.5, 0.5, 0.35) (4 valleys, 0.14 eV higher) and at the zone-boundary point k = (0.5, 0.5, 0.5) (2 valleys, 0.17 eV higher). Here k is in the reciprocal axes of the conventional cell. Valleys with a barrier of under 15 meV between them count as one. Where two bands cross, the interpolation can make the crossing look like a valley.", "The sums count the calculated bands' states within 1.2 eV of the band edges, with BoltzTraP2's limit on the Fermi function's argument (fd._FD_XMAX) set to 60. For the second set, our script finds the mean squared velocity at each energy in bins of 0.005 meV, on up to eight randomly shifted k-meshes.", "BoltzTraP2 interpolated the bands from 720 k-points that symmetry leaves distinct, and misses further points near the edges by about 1 meV. The crystal's lattice planes lie up to 8.8 Å apart, so each k-point near a band edge was put on a line of 12 across the zone, at right angles to those planes. As a check, the sums were repeated with lines of half as many, and with a Fourier series that is smoother from one line to the next, each time with other random shifts. That changes the given tables of Seebeck coefficients and conductivities by 2% or less, with a coefficient's size taken as at least 86 μV/K and at most 500.", "The highest power factor is sought among the dopings of 10¹⁷ to 10²¹ per cm³ that give the coefficient the carriers' own sign, and leave the Fermi level within 0.5 eV of the gap. At 300, 600 and 900 K it is still rising at one of those limits."]}, "run_times": {"this_property": ["r²SCAN+SOC single point with band energies, 3 runs (24 atoms, 32 k-points): from 15 s (bands at 32 k-points) to 23 s (bands at 171 k-points) on 16 vCPUs (AMD EPYC), summing to 55 s.", "r²SCAN+SOC single point with band energies, 2 runs (24 atoms, 32 k-points): 1.7 min (bands at 240 k-points) and 1.8 min (bands at 241 k-points) on 16 vCPUs (Intel Xeon).", "BoltzTraP2, band interpolation and Boltzmann transport, 3 runs (24 atoms, 11 bands): from 19 s (720 irreducible k-points) to 23 s (502 irreducible k-points) on 4 vCPUs (AMD EPYC), summing to 63 s.", "BoltzTraP2, band interpolation and search for valleys (24 atoms, 11 bands, 245 irreducible k-points): 2 s on 4 vCPUs (Intel Xeon).", "Together these used 75 vCPU-minutes."]}}